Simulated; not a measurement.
{"formula": "NaLiSnBr4", "space_group": "Imma", "property": "relaxed structure and formation energy", "method": {"name": "r²SCAN+rVV10", "program": "dft"}, "notes": ["A learned potential took the relaxation's first steps, and DFT finished it. No distortion of lower symmetry was looked for, except any that an order of spins or orbitals brings, so the crystal may be unstable against one.", "The values with spin–orbit coupling rest on a further run, with no atom moved. All the others leave it out.", "The hull is built from a list of measured and predicted phases of these elements, in the same method. Most of those were relaxed by a learned potential and then loosely by DFT, which in a few left the potential's cell as it was.", "A label such as Br1 counts that element's sites, in the structure's order.", "The formation energy is relative to bcc Na, bcc Li, grey Sn and solid Br₂.", "Our list of phases has no other structure of this formula, so none was compared.", "The gap of a halide in r²SCAN+rVV10 is typically 25 to 35% too narrow, by our tests."], "structure": {"cell": {"a": 8.241, "b": 8.453, "c": 11.825}, "sites": [["Na", "4c", 0.25, 0.25, 0.25], ["Li", "4e", 0, 0.25, 0.6406], ["Sn", "4a", 0, 0, 0], ["Br", "8h", 0, 0.0056, 0.2496], ["Br", "8i", 0.2428, 0.25, 0.4998]], "relaxed_in": "r²SCAN+rVV10", "before_relaxation": {"source": "a calculated one from the Alexandria database", "space_group": "Imma", "cell": {"a": 8.425, "b": 8.62, "c": 12.039}, "sites": [["Na", "4c", 0.25, 0.25, 0.25], ["Li", "4e", 0, 0.25, 0.6413], ["Sn", "4a", 0, 0, 0], ["Br", "8h", 0, 0.0052, 0.2479], ["Br", "8i", 0.2469, 0.25, 0.5009]]}}, "values": {"formation_energy_eV_per_atom": -1.33, "energy_above_hull_meV_per_atom": 37, "cohesive_energy_eV_per_atom": 3.07, "band_gap_eV": 2.86, "gap_is_direct": false, "least_direct_gap_eV": 3.11, "density_g_per_cm3": 3.78, "volume_Å3_per_atom": 29.42, "magnetic_order": "none", "formation_energy_with_spin_orbit_eV_per_atom": -1.323, "band_gap_with_spin_orbit_eV": 2.81, "least_direct_gap_with_spin_orbit_eV": 3.04, "dimensions_of_bonding": 3, "is_polar": false, "nearest_neighbours_Å": {"Li–Br": 2.52, "Na–Br": 2.92, "Sn–Br": 2.95}, "neighbours": {"Na": "6 Br (4 at 2.92 and 2 at 2.95 Å) [NaBr₆ octahedron]", "Li": "4 Br (2 at 2.52 and 2 at 2.60 Å) [LiBr₄ tetrahedron, angles 100 to 118°]", "Sn": "6 Br (2 at 2.95 and 4 at 2.99 Å) [SnBr₆ octahedron]", "Br1": "1 Li at 2.52 Å, 2 Na at 2.92 Å and 1 Sn at 2.95 Å", "Br2": "1 Li at 2.60 Å, 1 Na at 2.95 Å and 2 Sn at 2.99 Å"}, "lowest_mixture_of_other_formulas": [{"formula": "SnBr2", "space_group": "Pnma", "share_of_atoms": 0.429, "formation_energy_eV_per_atom": -0.832, "structure_is_from": "the Materials Project"}, {"formula": "LiBr", "space_group": "Fm-3m", "share_of_atoms": 0.286, "formation_energy_eV_per_atom": -1.736, "structure_is_from": "the Materials Project"}, {"formula": "NaBr", "space_group": "Fm-3m", "share_of_atoms": 0.286, "formation_energy_eV_per_atom": -1.8, "structure_is_from": "the Materials Project"}], "energy_above_that_mixture_meV_per_atom": 37}, "notes_on_the_results": {"notes": ["Through its 6 Br, Na shares edges with 2 Na and 4 Sn, and corners with 6 Li. Through its 4 Br, Li shares corners with 6 Na and 6 Sn. Through its 6 Br, Sn shares edges with 4 Na and 2 Sn, and corners with 6 Li.", "No moments survive from a start with parallel spins.", "The band gap is indirect, from the zone-boundary point k = (0, 0, 1) to the zone-boundary point k = (0.5, 0, 0.5). The least direct gap lies at the zone-boundary point k = (0.5, 0, 0.5). Here k is in the reciprocal axes of the conventional cell."], "on_the_method": {"known_error": "On compounds with a large volume per atom in our tests, it missed measured formation enthalpies by 0.06 eV per atom and volumes by 1.7% on average. Its competing phases and elements may have used any of our builds. Put on one zero, their energies agreed within 0.13 meV per atom in nine of ten, but about one magnetic run in fifty ended in another state."}}, "run_times": {"relaxation_and_ground_state": ["The learned potential PET-MAD, first guess at the structure, which DFT may not use (14 atoms): 14 s on 4 vCPUs (AMD EPYC).", "r²SCAN+rVV10 single point, 2 runs (14 atoms): 12 s (16 k-points) and 27 s (3×3×3 k-mesh, spin-polarised) on 4 vCPUs (Intel Xeon).", "r²SCAN+rVV10 single point (14 atoms, 5×5×5 k-mesh): 7 s on 16 vCPUs (Intel Xeon).", "r²SCAN+rVV10 relaxation (14 atoms, 3×3×3 k-mesh, 5 steps): 6 s on 16 vCPUs (AMD EPYC).", "r²SCAN+rVV10 single point with band energies, 2 runs (14 atoms, 3×3×3 k-mesh): 10 s (bands at 55 k-points) and 10 s (bands at 33 k-points) on 16 vCPUs (Intel Xeon).", "r²SCAN+rVV10 single point with band energies (14 atoms, 3×3×3 k-mesh, bands at 15 k-points): 19 s on 4 vCPUs (Intel Xeon).", "r²SCAN+rVV10+SOC single point with band energies (14 atoms, 16 k-points, bands at 8 k-points): 11 s on 16 vCPUs (Intel Xeon).", "Together these used 17 vCPU-minutes."]}}